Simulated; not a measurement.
{"formula": "MgTi5S10", "space_group": "P-1", "property": "band gap", "method": {"name": "HSE06, without phonons or spin–orbit coupling", "program": "dft", "known_error": "In our tests HSE06 closed several narrow gaps, of up to 0.3 eV, and an optical one of 0.75 eV. A zero can also be false where the real crystal has a lower symmetry."}, "notes": ["The calculation keeps the crystal's symmetry, so it could miss a gap that needs orbitals or charges to order, or atoms to pair."], "structure": {"cell": {"a": 5.936, "b": 7.042, "c": 8.512, "alpha": 109.54, "beta": 110.25, "gamma": 90.1}, "sites": [["Mg", "1a", 0, 0, 0], ["Ti", "1e", 0.5, 0.5, 0], ["Ti", "2i", 0.0979, 0.6932, 0.2136], ["Ti", "2i", 0.3092, 0.1033, 0.6], ["S", "2i", 0.014, 0.9638, 0.693], ["S", "2i", 0.193, 0.4408, 0.7057], ["S", "2i", 0.2114, 0.3579, 0.0912], ["S", "2i", 0.3828, 0.8364, 0.1074], ["S", "2i", 0.4145, 0.7614, 0.4982]], "relaxed_in": "r²SCAN", "starting_structure": "a guess, made by putting other elements into another crystal's structure, and relaxing or resizing it with learned potentials"}, "values": {"band_gap_eV": 0.0}, "ground_state": {"method": "r²SCAN", "program": "dft", "energy_above_hull_meV_per_atom": 2, "band_gap_eV": 0.0, "magnetic_order": "none"}, "notes_on_the_results": {"notes": ["The remaining notes are on the crystal's structure and ground state.", "The ground state's Fermi level lies about 0.4 eV above a gap of about 0.4 eV, with 2 electrons between them for every 16 atoms."]}, "run_times": {"this_property": ["HSE06 single point with band energies (16 atoms, 48 k-points, bands at 12 k-points): 29 s on 32 vCPUs (AMD EPYC).", "HSE06 single point (16 atoms, 48 k-points): 26 s on 32 vCPUs (AMD EPYC).", "Together these used 29 vCPU-minutes."]}}